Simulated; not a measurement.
{"fragment": "SiCl2N(C(CH3)(NCH3))(CH3)", "formula": "SiC4H9N2Cl2", "face": "CoSi₂(111)", "about": "Part of a network of reactions for the thermal atomic layer deposition of CoSi2 on itself. The slab was cut from the crystal at rev-vdW-DF2's lattice (a = 5.349 Å), and is 10.7 Å thick, with its lowest 50% of atoms held and Si outermost. In rev-vdW-DF2 it had the lowest surface energy of 18 endings of 9 low-index faces that aren't polar, each in its smallest cell, at chemical potentials midway between those of the film's equilibria with its two neighbouring solids. In rev-vdW-DF2's tests of this slab with Cl, CO and an adatom, a finer k-mesh than the energies' moved an energy of adsorption by up to 0.02 eV (1.6%), a wider cell (where the site was the same) by 0.01 eV (1.2%), and more held layers by 0.09 eV (7.5%), where the percentages are of those energies' mean size.", "method": "Plane-wave PAW DFT. rev-vdW-DF2 made the structures and vibrations, from starts that learned potentials proposed, and r²SCAN+rVV10, optB88-vdW and RPBE are single points on those structures. optB88-vdW is close kin to rev-vdW-DF2, so their agreement shows little, and RPBE has no dispersion, so it binds large fragments too weakly. A star marks what is adsorbed. Each fragment is alone in its cell on a clean face, where a film that grows is crowded and rough. Energies are electronic, with no zero-point energy unless they say so. The slab is Co36Si72, with its lowest 54 atoms held, in a cell of 1.12 nm² by 27.5 Å, with a dipole correction. Its k-mesh is 2×2 shifted for structures and 3×3 shifted for energies, which are extrapolated from a Gaussian smearing of 0.2 eV. Each energy had a search for lower electronic states. rev-vdW-DF2's also tested for a magnet, and the other methods have spin only where it found one. Free molecules and solids were relaxed in rev-vdW-DF2 too, in cells and meshes of their own, and each method has one cutoff for them and the slab. Atoms count as bonded within 1.22 times the sum of their covalent radii plus 0.1 Å, and hollows of different stacking aren't told apart. Wavenumbers are with the slab held still, so by the reduced mass the stretch of a bond to one of its atoms is too low, by up to about half where that atom is much the lighter.", "search": "The learned potential PET-MAD relaxed 112 starts, which were made by docking it at random sites. It then tried 96 changes to the lowest. Another learned potential relaxed 144 more starts. DFT relaxed 4 of the proposed structures.", "known_errors": ["Against 9 binding energies of H, O and small molecules on Ru, Rh and Ir, derived from measurements, the mean absolute error was 0.33 eV (29% of the mean size) in rev-vdW-DF2, 0.49 (43%) in r²SCAN+rVV10, 0.33 (29%) in optB88-vdW and 0.29 (25%) in RPBE. In rev-vdW-DF2, all of them were too strong. RPBE's error is mostly that of NH₃ and two alkanes, which it binds too weakly or not at all. In rev-vdW-DF2, 7 differences between them of over 0.2 eV (0.61 on average) were 25% off, and 100% had the right sign. So rev-vdW-DF2 missed our pass mark (0.2 eV and 25%, with differences under 50% off and 85% right in sign). Trends between faces are barely tested. No measured case had a halogen, a precursor or a large ligand, or was on Mo or a compound.", "A random 75 early fragments were searched again, about three times as hard and from another seed. In rev-vdW-DF2 that found a state over 0.1 eV lower (3% of a mean formation energy) in 6 of them, by at most 0.8 eV. The larger ones among them had had about 50 to 65 starts on PET-MAD, where later ones have 112."], "first_starts_that_became_something_else_on_PET-MAD": {"CH3CNCH3* + SiCl2NCH3*": 13, "SiClN(C(CH3)(NCH3))(CH3)* + Cl*": 11, "[CH3][N]1[C]2([CH3])[N]([CH3])[Si]12[Cl]* + Cl*": 5, "cyclo[C(CH3)(NCH3)N(CH3)SiCl]* + Cl*": 1, "others": 3}, "formation_energy_eV": {"reaction": "4 CH4(g) + 2 NH3(g) + SiH4(g) + 2 HCl(g) → SiCl2N(C(CH3)(NCH3))(CH3)* + 9.5 H2(g)", "rev-vdW-DF2": 0.18, "r²SCAN+rVV10": 0.42, "optB88-vdW": 0.04, "RPBE": 3.18, "range": "3.14 eV, 329% of their mean size (0.38 eV without RPBE)", "signs": "agree"}, "in_rev-vdW-DF2": {"bonded": "N to 1 Si; Si to 1 Co and 3 Si", "bonds_to_the_slab_Å": {"N5–Si(s)": [1.89], "Si16–Co(s)": [2.22], "Si16–Si(s)": [2.88, 2.88, 2.92]}, "own_bonds_Å": {"C1–N5": 1.47, "N5–C6": 1.34, "C6–C7": 1.5, "C6–N11": 1.33, "N11–C12": 1.47, "N11–Si16": 1.85, "Si16–Cl17": 2.11, "Si16–Cl18": 2.13}, "bader_charge_e": -0.32, "bader_charges_e": {"C1": 0.31, "N5": -1.37, "C6": 1.04, "C7": 0.01, "N11": -1.4, "C12": 0.32, "Si16": 1.96, "Cl17": -0.75, "Cl18": -0.74}, "work_function_eV": {"clean": 5.15, "with_it": 4.17}, "d_band_centre_of_the_bonded_atoms_when_clean_eV": -1.26, "largest_move_of_a_slab_atom_Å": 0.3, "poses_and_their_eV_above_it_on_the_structures_mesh": [["N to 1 Si; Si to 1 Co and 3 Si", 0.0], ["N to 1 Co and 1 Si; Si to 1 Co and 2 Si", 0.15], ["N to 1 Co and 1 Si; C to 1 Si; Si to 1 Co and 3 Si", 0.44]], "structure_Å": "C1 0.00 0.00 2.54; H2 1.07 -0.01 2.30; H3 -0.44 0.92 2.11; H4 -0.10 0.02 3.63; N5 -0.60 -1.22 1.99; C6 -1.56 -1.82 2.70; C7 -2.50 -1.03 3.56; H8 -2.31 0.04 3.50; H9 -3.53 -1.21 3.21; H10 -2.46 -1.36 4.62; N11 -1.69 -3.15 2.62; C12 -2.85 -3.81 3.21; H13 -3.78 -3.32 2.89; H14 -2.89 -4.85 2.88; H15 -2.79 -3.79 4.31; Si16 -0.29 -4.08 1.83; Cl17 -0.51 -5.94 2.81; Cl18 1.36 -3.35 2.95; Si(s) -0.26 -1.66 0.19; Co(s) -0.27 -3.91 -0.38; Si(s) -2.22 -5.08 -0.06; Si(s) 1.68 -5.07 -0.02"}, "run_times": ["a search for a fragment's poses with the learned potential PET-MAD (126 atoms): 1,646 s on 16 vCPUs (AMD EPYC).", "relaxations with a learned potential, and not DFT (126 atoms): 33 s on one shared H100.", "rev-vdW-DF2 relaxation of a slab, 5 runs (108 to 126 atoms): 32 to 293 s each on 16 vCPUs (AMD EPYC, Intel Xeon).", "rev-vdW-DF2 single point on a slab, with a search for lower electronic states, 3 runs (108 to 126 atoms): 19 to 391 s each on 16 vCPUs (AMD EPYC).", "r²SCAN+rVV10 single point on a slab, with a search for lower electronic states, 2 runs (108 to 126 atoms): 115 to 213 s each on 16 vCPUs (AMD EPYC).", "optB88-vdW single point on a slab, with a search for lower electronic states, 2 runs (108 to 126 atoms): 45 to 84 s each on 16 vCPUs (AMD EPYC).", "RPBE single point on a slab, with a search for lower electronic states, 2 runs (108 to 126 atoms): 34 to 47 s each on 16 vCPUs (AMD EPYC).", "rev-vdW-DF2 force constants of an adsorbate by finite differences in the DFT code, 3 runs (126 atoms): 552 to 702 s each on 16 vCPUs (AMD EPYC)."]}